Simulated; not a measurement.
{"formula": "KSbO3", "space_group": "R-3", "property": "phonon spectrum", "method": {"name": "harmonic phonons by finite displacements in r²SCAN", "program": "The DFT code for the forces and phonopy 4.13 for the interpolation, with our own scripts for the force constants and sums", "known_error": "In our tests of r²SCAN on insulators without moments, the highest optical frequency at Γ, without any longitudinal shift, was typically 1.3% from the measured one (91 crystals) and the entropy at 298 K 1.2% (62), with nine in ten within about 6 and 4%, but one soft polar mode was 30% too low."}, "notes": ["The force constants are from frozen waves at 4 distinct wavevectors, on a superlattice that is at least 10 Å across.", "The LO–TO splitting is from Born charges and ε∞ found by perturbation theory with r²SCAN.", "The optical frequencies at Γ are without the shift of the longitudinal modes.", "The sums over the modes are given whether or not the crystal survives to each temperature, and leave out anharmonicity and thermal expansion.", "An instability between the calculated wavevectors could be missed, as could a weak one to a uniform strain.", "The Debye temperature is that of a Debye spectrum with the same mean frequency, and can lie far from the usual one, which rests on the sound waves.", "The dispersion's lines are in the reciprocal axes of the conventional cell, and run from Γ up to the wave that doubles the primitive cell. A point with * is interpolated, which is least sure for the lowest branches, and can make a real mode imaginary. At ζ = 0 the longitudinal modes have their shift for that direction.", "Wavevectors q are in the reciprocal axes of the conventional cell.", "The values leave out spin–orbit coupling.", "The remaining notes are on the crystal's structure and ground state.", "A real form can lie above another if it is made at high pressure or temperature. DFT can also misrank two forms, as r²SCAN puts rutile above anatase, and hcp Co above bcc.", "The gap in r²SCAN is typically 20 to 30% too narrow, by our tests."], "caution": "The crystal's structure or ground state is in some doubt; see the notes after the results.", "structure": {"cell": {"a": 5.397, "c": 18.313}, "sites": [["K", "6c", 0, 0, 0.1416], ["Sb", "6c", 0, 0, 0.336], ["O", "18f", 0.0049, 0.4, 0.9379]], "relaxed_in": "r²SCAN", "starting_structure": "a calculated one from the Materials Project"}, "values": {"has_imaginary_modes": false, "highest_frequency_cm-1": 671, "optical_frequencies_at_gamma_cm-1": [132, 132, 142, 157, 160, 160, 170, 209, 209, 256, 273, 305, 305, 307, 307, 475, 475, 494, 494, 538, 538, 582, 597, 653, 653, 653, 656], "highest_longitudinal_frequency_at_gamma_cm-1": 671, "frequencies_at_zone_boundary_cm-1": {"q = (0, 0, 3/2)": [46, 46, 87, 114, 114, 136, 163, 166, 166, 197, 211, 211, 258, 265, 304, 304, 308, 308, 476, 476, 491, 491, 538, 538, 597, 646, 653, 653, 658, 670], "q = (1/2, 0, 1/2)": [54, 84, 86, 120, 128, 143, 157, 161, 166, 207, 223, 224, 233, 242, 273, 275, 342, 361, 472, 498, 526, 532, 544, 561, 576, 636, 652, 655, 656, 665], "q = (0, 1/2, 1)": [65, 88, 105, 105, 115, 140, 153, 166, 170, 202, 220, 222, 237, 239, 277, 278, 345, 359, 472, 496, 527, 538, 538, 574, 576, 634, 648, 654, 657, 659]}, "dispersion_cm-1": {"(ζ, 0, 0)": {"ζ = 0": [0, 0, 0, 132, 140, 142, 157, 160, 160, 170, 209, 209, 256, 273, 305, 307, 307, 347, 475, 475, 494, 520, 538, 582, 597, 653, 653, 653, 656, 664], "ζ = 3/4*": [50, 66, 102, 117, 120, 142, 150, 158, 168, 178, 216, 220, 250, 265, 281, 291, 328, 348, 473, 490, 506, 518, 537, 576, 593, 622, 651, 654, 656, 666], "ζ = 3/2": [65, 88, 105, 105, 115, 140, 153, 166, 170, 202, 220, 222, 237, 239, 277, 278, 345, 359, 472, 496, 527, 538, 538, 574, 576, 634, 648, 654, 657, 659]}, "(ζ, ζ, 0)": {"ζ = 0": [0, 0, 0, 132, 140, 142, 157, 160, 160, 170, 209, 209, 256, 273, 305, 307, 307, 347, 475, 475, 494, 520, 538, 582, 597, 653, 653, 653, 656, 664], "ζ = 1/3*": [79, 96, 108, 124, 124, 128, 154, 157, 161, 209, 211, 219, 232, 237, 283, 305, 308, 372, 461, 517, 529, 531, 550, 562, 570, 641, 646, 655, 655, 659], "ζ = 1/2": [65, 88, 105, 105, 115, 140, 153, 166, 170, 202, 220, 222, 237, 239, 277, 278, 345, 359, 472, 496, 527, 538, 538, 574, 576, 634, 648, 654, 657, 659]}, "(0, 0, ζ)": {"ζ = 0": [0, 0, 0, 132, 132, 142, 160, 160, 170, 197, 209, 209, 256, 274, 305, 305, 307, 307, 475, 475, 494, 494, 538, 538, 597, 646, 653, 653, 656, 671], "ζ = 3/4*": [31, 31, 59, 123, 123, 139, 163, 163, 167, 198, 210, 210, 257, 270, 304, 304, 307, 307, 475, 475, 492, 492, 538, 538, 597, 646, 653, 653, 657, 671], "ζ = 3/2": [46, 46, 87, 114, 114, 136, 163, 166, 166, 197, 211, 211, 258, 265, 304, 304, 308, 308, 476, 476, 491, 491, 538, 538, 597, 646, 653, 653, 658, 670]}}, "density_of_states": {"bin_width_cm-1": 40, "percent_of_modes": [0, 5, 8, 12, 7, 9, 7, 5, 4, 2, 0, 3, 6, 8, 6, 2, 14]}, "mean_frequency_cm-1": 348, "mean_frequency_by_element_cm-1": {"K": 147, "Sb": 234, "O": 452}, "debye_temperature_of_the_mean_frequency_K": 667, "widest_gap_cm-1": 89, "branch_groups": [{"branches": 18, "range_cm-1": [0, 372], "kinetic_energy_percent": {"O": 38, "K": 33, "Sb": 29}}, {"branches": 12, "range_cm-1": [461, 671], "kinetic_energy_percent": {"O": 93}}], "zero_point_energy_meV_per_atom": 64.6, "vibrational_free_energy_meV_per_atom": {"50 K": 64, "100 K": 63, "200 K": 52, "298 K": 34, "600 K": -57, "1000 K": -233}, "vibrational_entropy_J_per_K_mol_atoms": {"50 K": 1.6, "100 K": 5.7, "200 K": 14.0, "298 K": 20.9, "600 K": 35.9, "1000 K": 48.1}, "isochoric_heat_capacity_J_per_K_mol_atoms": {"50 K": 3.5, "100 K": 8.6, "200 K": 15.4, "298 K": 19.2, "600 K": 23.2, "1000 K": 24.3}, "isochoric_specific_heat_at_298_K_J_per_g_K": 0.459, "mean_on_site_force_constant_N_per_m": {"K": 55, "Sb": 572, "O": 223}, "rms_displacement_along_one_axis_at_298_K_Å": {"K": 0.113, "Sb": 0.072, "O": 0.094}, "rms_displacement_along_one_axis_at_0_K_Å": {"K": 0.057, "Sb": 0.031, "O": 0.057}, "rms_displacement_by_axis_at_298_K_Å": {"K": {"c": 0.104, "perpendicular to c": 0.117}, "Sb": {"c": 0.082, "perpendicular to c": 0.067}, "O": {"c": 0.095, "perpendicular to c": 0.093}}}, "ground_state": {"method": "r²SCAN", "program": "dft", "energy_above_hull_meV_per_atom": 6, "magnetic_order": "none"}, "notes_on_the_results": {"notes": ["The zone's boundary is listed only where a wave doubles the cell. The softest mode there has 70% of its kinetic energy on Sb and 25% on O, and moves the atoms mostly perpendicular to c.", "The remaining notes are on the crystal's structure and ground state.", "The crystal lies 6 meV per atom above another structure of this formula, a measured one (COD 1011292) in space group Pn-3."]}, "run_times": {"this_property": ["r²SCAN single point, 11 runs (10 atoms, 128 k-points): 9 to 19 s each on 4 vCPUs (AMD EPYC), summing to 2.9 min.", "r²SCAN single point, 37 runs (20 atoms, 64 k-points): 7 to 13 s each on 16 vCPUs (AMD EPYC), summing to 6.5 min.", "r²SCAN DFPT permittivity and Born charges with their ground state (10 atoms, 81 k-points, further k-points of its own for the field's response): 9 s on 16 vCPUs (AMD EPYC).", "phonopy, phonon spectrum and thermal properties from given force constants (10 atoms): 3 s on 4 vCPUs (Intel Xeon).", "phonopy, phonon density of states from given force constants (10 atoms): 2 s on 4 vCPUs (Intel Xeon).", "phonopy, phonon dispersion from given force constants (10 atoms): 1 s on 4 vCPUs (Intel Xeon).", "Together these used 2.0 vCPU-hours."]}}